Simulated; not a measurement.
{"subject": "Diffusion of one W adatom on V(110)", "series": ["Adatoms on V(110), in which the adatom changes", "W adatoms on metals' bcc (110) faces, in which the substrate's metal changes"], "substrate": "The cell has V₆₄ and one adatom, in 10.25 × 10.25 Å at 109°, and is 21.7 Å high. It was cut from the bcc crystal (a = 2.959 Å in PBEsol), with close-packed rows along x, and its lowest 32 atoms are held. The clean slab was relaxed in each semilocal method, also from one random shake, which found nothing lower by over 0.02 eV. No other reconstruction was tried, whatever the real face does.", "method": {"PBEsol": "Plane-wave PAW in the DFT code, with a cutoff of 420 eV (the middle of a smooth one), 3 × 3 k-points centred on Γ, Gaussian smearing of 0.15 eV extrapolated to zero, and a dipole correction. Sites and saddles were run without spin, unless a test of each found a lower magnetic state. Each site and saddle is converged to 0.03 eV/Å on DFT's own forces, and each saddle's DFT curvature along its path is negative or nearly zero, unless a doubt says otherwise. Forces had an SCF tolerance of 1e-6 eV an atom, which is looser than the default. Each energy had the default, and the program's search for lower electronic states. In a magnetic slab that search keeps the order of the slab's moments.", "r²SCAN+rVV10": "Converged in the same way at its own lattice constant (+0.6%), with a cutoff of 450 eV. Its points began at PBEsol's, and it had no search of its own for other sites or paths.", "RPBE": "Converged in the same way at its own lattice constant (+2.1%), with a cutoff of 420 eV. Its points began at PBEsol's, and it had no search of its own for other sites or paths.", "search": "The learned potential PET-OMat-S v1.0.0 and then PET-OMAD-S v1.0.0, corrected to this case's 12 PBEsol points, proposed the structures. From 6 unlike places it found 1 site and traced 2 paths between sites, and 1 exchange with one surface atom, of which DFT followed the lowest if it came within about 0.6 eV of the hops. Every energy here is DFT's, but which sites a saddle joins, and the stability of each point in other directions, rest on that corrected potential. An exchange that DFT didn't follow can still end far below the adatom's lowest site.", "left_out": "The energies have no zero-point or thermal part, and no spin–orbit coupling. The cell is neutral, and the surface has no defects but those named."}, "known_errors": ["Against 87 measured barriers on flat faces, mostly of metals, r²SCAN+rVV10's median error is 26% (0.08 eV), more often too high than too low, which misses our mark of 20%. Between cases that share an adatom or a substrate and differ by over 0.1 eV, it has the right order in 169 of 186 pairs, with a mean error of 47% of the mean difference. The measurements have errors too, and those of different laboratories sometimes differ severalfold. On the 67 that all three have, the median errors are 25% in r²SCAN+rVV10, 26% in PBEsol and 19% in RPBE.", "Against 26 measured adsorption energies of metal atoms, nearly all on metals, r²SCAN+rVV10's median error is 26% (0.53 eV; always guessing the measured median gives 15%), and it binds too strongly in 21. That misses our mark of 10%.", "A harder search from other starts, begun on another potential, was made for 24 random cases of this sort. It changed none of 31 barriers by over 0.03 eV, and 2 more had a value in only one of the searches. Rearranged structures are only met by chance, and it met one over 0.1 eV below the usual search's lowest in 1 of those cases. In one its lowest site was 1.6 eV (20%) higher.", "In 15 random cases on flat metals, two more layers with a finer k-mesh and more vacuum changed barriers by a mean of 0.01 eV (2% of their mean size) and at most 0.03 eV, and adsorption energies by a mean of 0.04 eV (1% or less of their mean size) and at most 0.14 eV. In 1 case the larger cell gave no barrier. In one more the two cells' lowest sites were unlike structures, 2.8 eV apart.", "In 11 random cases on flat metals, a wider cell changed barriers by a mean of 0.01 eV (3% of their mean size) and at most 0.07 eV, and adsorption energies by a mean of 0.04 eV (1% of their mean size) and at most 0.11 eV. In one more the two cells' lowest sites were unlike structures, 1.1 eV apart."], "meanings": "An adsorption energy is from the clean slab and the free atom, and is negative where the atom binds. A barrier for hopping is the highest saddle on the lowest route that was found from the adatom's lowest site to a copy of it, less that site's energy. A structure counts as rearranged, and not as a site, if an atom of the slab has left its place, or if the adatom lies over 2 Å below where it would touch the slab from above (by covalent radii).", "doubts": ["Some of these results are doubtful; see the notes after them."], "energies_eV": {"barrier for hopping, in the easiest direction": {"PBEsol": 0.335, "r²SCAN+rVV10": 0.399, "RPBE": 0.329}, "adsorption energy": {"PBEsol": -7.211, "r²SCAN+rVV10": -6.139, "RPBE": -5.972}}, "agreement_between_methods": ["The barrier for hopping spans 0.070 eV among these 3 methods, or 20% of their mean size.", "The adsorption energy spans 1.239 eV among these 3 methods, or 19% of their mean size.", "They agree on the sign of each energy that more than one of them gives."], "rates_per_second": {"about": "At 25, 100, 250 and 400 °C, for crossing one copy of that saddle from the site that its barrier counts from, by transition-state theory with no tunnelling or recrossing. Every method takes PBEsol's prefactors, which treat the adatom alone, on a held slab, as a quantum harmonic oscillator. The prefactors haven't been checked against measurements, and an error of 0.1 eV in a barrier changes a rate 49-fold at 25 °C and 5.6-fold at 400 °C.", "hopping, in the easiest direction": {"prefactor": "1.6e12, 1.6e12, 1.6e12, 1.6e12 (from vibrations of 1.6, 2.6 and 5.1 THz at the site, and 2.6 and 5.2 THz across the saddle)", "PBEsol": "3.4e6, 4.7e7, 9.3e8, 4.9e9", "r²SCAN+rVV10": "2.8e5, 6.4e6, 2.3e8, 1.6e9", "RPBE": "4.3e6, 5.7e7, 1.1e9, 5.4e9", "fastest_over_slowest": "15, 8.8, 4.7, 3.3"}}, "routes_in_PBEsol": {"barrier for hopping, in the easiest direction": "Routes of this height span the whole plane. On the corrected potential one of them has 1 move, of 2.6 Å, and advances by (0.8, -2.4) Å."}, "sites_and_saddles_in_PBEsol": {"lowest site": {"place": "a long bridge (the lattice's own site)", "nearest_neighbours_A": "2 V at 2.29, 2 V at 2.60", "height_over_the_clean_slab's_outermost_atom_A": 1.59, "most_displaced_atom_of_the_slab": "V, by 0.12 Å", "adatom's_Bader_charge_e": -0.58, "adatom's_Hirshfeld_moment_muB": 0.0, "change_in_the_work_function_eV": -0.33, "atoms_around_the_adatom_A": "W 0.00 0.00 0.00; V 0.89 1.26 -1.69; V -0.89 -1.26 -1.69; V -1.74 1.23 -1.49; V 1.74 -1.23 -1.49; V 0.00 0.00 -3.67; V 0.06 -3.65 -1.55; V 3.46 1.16 -1.55; V -0.06 3.65 -1.55; V -3.46 -1.16 -1.55"}, "saddle of the hop": {"energy_over_the_lowest_site_eV": 0.335, "place": "a short bridge", "nearest_neighbours_A": "2 V at 2.25", "height_over_the_clean_slab's_outermost_atom_A": 1.67, "most_displaced_atom_of_the_slab": "V, by 0.20 Å", "adatom's_Bader_charge_e": -0.53, "adatom's_Hirshfeld_moment_muB": 0.0, "change_in_the_work_function_eV": -0.34, "adatom's_rough_share_of_the_motion_along_the_path": 0.85, "atoms_around_the_adatom_A": "W 0.00 0.00 0.00; V -1.41 0.00 -1.75; V 1.41 0.00 -1.76; V 0.35 2.29 -1.57; V -0.35 -2.30 -1.57; V -2.18 2.45 -1.63; V 2.19 -2.45 -1.63; V -0.42 1.24 -3.68; V 0.42 -1.24 -3.68; V 2.90 2.44 -1.61; V -2.90 -2.44 -1.61"}}, "clean_surface": {"work_function_eV": {"PBEsol": 4.88, "r²SCAN+rVV10": 4.93, "RPBE": 4.61}, "top_layer's_d_band_centre_from_the_Fermi_level_eV": {"PBEsol": {"V": 0.76}}, "largest_Hirshfeld_moment_of_an_atom_muB": {"PBEsol": 0.0, "r²SCAN+rVV10": 1.69, "RPBE": 0.61}}, "free_atom": {"moment_muB": {"PBEsol": 6.0, "r²SCAN+rVV10": 6.0, "RPBE": 6.0}, "note": "Each is that method's lowest state, while the real atom has 4 unpaired electrons (by ASE's table)."}, "notes_on_the_results": {"doubts": ["The clean slab is magnetic in r²SCAN+rVV10 (up to 1.69 μB on an atom) and RPBE (up to 0.61 μB on an atom), but not in PBEsol. That magnetism may be an error of the functional, which its values then carry."]}, "run_times": ["r²SCAN+rVV10 relaxation of a bulk metal in the DFT code (1 atoms): 10 s on 8 vCPUs (AMD EPYC).", "r²SCAN+rVV10 relaxation of a clean slab (64 atoms): 3,314 s on 16 vCPUs (AMD EPYC).", "PBEsol relaxation of a bulk metal in the DFT code (1 atoms): 11 s on 8 vCPUs (AMD EPYC).", "PBEsol relaxation of a clean slab, 2 runs (64 atoms): 143 to 254 s each on 16 vCPUs (AMD EPYC).", "search for sites and paths on the learned potential PET-OMat-S v1.0.0 (65 atoms): 131 s on 8 vCPUs (AMD EPYC).", "PBEsol single points that steer the search in the DFT code, 3 runs (65 atoms): 11 to 17 s each on one H100.", "search for sites and paths on the learned potential PET-OMAD-S v1.0.0, corrected to the DFT points so far, 2 runs (65 atoms): 168 to 266 s each on 8 vCPUs (AMD EPYC).", "PBEsol points that settle a minimum, and its search for lower states, in the DFT code (65 atoms): 32 s on one H100.", "PBEsol points that settle a saddle, and its search for lower states, in the DFT code (65 atoms): 39 s on one H100.", "PBEsol single point of a clean slab, with the search for lower states, in the DFT code (64 atoms): 211 s on 16 vCPUs (AMD EPYC).", "PBEsol states of a free atom in the DFT code (1 atoms): 13 s on 8 vCPUs (AMD EPYC).", "PBEsol single points for the adatom's vibrations in the DFT code, 2 runs (65 atoms): 18 to 19 s each on one H100.", "r²SCAN+rVV10 single point of a clean slab, with the search for lower states, in the DFT code (64 atoms): 367 s on 16 vCPUs (AMD EPYC).", "r²SCAN+rVV10 states of a free atom in the DFT code (1 atoms): 31 s on 8 vCPUs (AMD EPYC).", "r²SCAN+rVV10 points that settle a minimum, and its search for lower states, in the DFT code (65 atoms): 51 s on one H100.", "r²SCAN+rVV10 points that settle a saddle, and its search for lower states, in the DFT code (65 atoms): 101 s on one H100.", "RPBE relaxation of a bulk metal in the DFT code (1 atoms): 10 s on 8 vCPUs (AMD EPYC).", "RPBE relaxation of a clean slab, 2 runs (64 atoms): 353 to 383 s each on 16 vCPUs (AMD EPYC).", "RPBE single point of a clean slab, with the search for lower states, in the DFT code (64 atoms): 347 s on 16 vCPUs (AMD EPYC).", "RPBE states of a free atom in the DFT code (1 atoms): 13 s on 8 vCPUs (AMD EPYC).", "RPBE points that settle a minimum, and its search for lower states, in the DFT code (65 atoms): 57 s on one H100.", "RPBE points that settle a saddle, and its search for lower states, in the DFT code (65 atoms): 54 s on one H100."]}